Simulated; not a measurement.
{"formula": "SrCaMn2O6", "space_group": "Pmc2_1", "property": "electric field gradients and quadrupole couplings", "method": {"name": "r²SCAN+U (U = 1.7 eV on Mn)", "program": "dft", "known_error": "In our tests on 74 crystals, none a known magnet or with a U, 83 quadrupole couplings lay typically 10% from the measured ones, but small ones can be far off, and in four salts with nearly degenerate d orbitals Fe's Mössbauer splittings were mostly 1.6 to 3 times too large."}, "notes": ["The gradients are for atoms at rest. Vzz is the tensor's principal value of largest size. A coupling is the size of eQVzz/h, for the isotope's tabulated quadrupole moment Q (Stone, IAEA, INDC(NDS)-0833, 2021). A site's number counts its element's sites in the structure's order.", "The gradients are those of the magnetic state, whose order, uneven filling of the orbitals or slight distortion can give a site a gradient or an asymmetry that the structure's symmetry forbids. Where it makes a site's atoms differ, the largest is given. An NQR line leaves out the hyperfine field of that order, which would split it.", "The remaining notes are on the crystal's structure and ground state.", "In our tests on oxides, the gap in r²SCAN with a U missed measured ones by 0.5 eV on average, and was about as often too wide as too narrow.", "r²SCAN+U can choose the wrong magnetic order, or give one to a crystal that really has none."], "structure": {"cell": {"a": 7.527, "b": 5.333, "c": 5.313}, "sites": [["Sr", "2a", 0, 0.2468, 0], ["Ca", "2b", 0.5, 0.2517, 0.0373], ["Mn", "4c", 0.2546, 0.2489, 0.5149], ["O", "2a", 0, 0.2899, 0.5135], ["O", "2b", 0.5, 0.1909, 0.5048], ["O", "4c", 0.2327, 0.0239, 0.2395], ["O", "4c", 0.2841, 0.4753, 0.7881]], "relaxed_in": "r²SCAN+U (U = 1.7 eV on Mn)", "starting_structure": "a calculated one from the Materials Project"}, "values": {"sites": {"Sr": {"Vzz_1e21_V_per_m2": -3.67, "asymmetry": 0.79, "isotope": "87Sr", "quadrupole_coupling_size_MHz": 27.0, "highest_NQR_line_MHz": 4.27}, "Ca": {"Vzz_1e21_V_per_m2": -1.7, "asymmetry": 0.78, "isotope": "43Ca", "quadrupole_coupling_size_MHz": 1.68, "highest_NQR_line_MHz": 0.336}, "Mn": {"Vzz_1e21_V_per_m2": 0.106, "asymmetry": 0.31, "Vzz_axis": "at 63° to its shortest bond (to O)", "isotope": "55Mn", "quadrupole_coupling_size_MHz": 0.846, "highest_NQR_line_MHz": 0.249}, "O1": {"Vzz_1e21_V_per_m2": 11.9, "asymmetry": 0.02, "isotope": "17O", "quadrupole_coupling_size_MHz": 7.35, "highest_NQR_line_MHz": 2.2}, "O2": {"Vzz_1e21_V_per_m2": 11.7, "asymmetry": 0.08, "isotope": "17O", "quadrupole_coupling_size_MHz": 7.26, "highest_NQR_line_MHz": 2.18}, "O3": {"Vzz_1e21_V_per_m2": 12.0, "asymmetry": 0.06, "isotope": "17O", "quadrupole_coupling_size_MHz": 7.44, "highest_NQR_line_MHz": 2.23}, "O4": {"Vzz_1e21_V_per_m2": 11.5, "asymmetry": 0.07, "isotope": "17O", "quadrupole_coupling_size_MHz": 7.11, "highest_NQR_line_MHz": 2.13}}}, "ground_state": {"method": "r²SCAN+U", "program": "dft", "energy_above_hull_meV_per_atom": 40, "magnetic_order": "antiferromagnetic"}, "notes_on_the_results": {"notes": ["By Löwdin's projections, Mn's d orbitals hold 4.98 electrons, and dxy + dx²−y² − (dxz + dyz)/2 − dz² is 0.00, with z along the axis of Vzz. These counts move charge from anions to cations, so they compare only between sites with like neighbours, and to about 0.03 electron. A positive imbalance makes Vzz more positive, but uneven p orbitals, which aren't counted, often outweigh it."]}, "run_times": {"this_property": ["r²SCAN+U single point with electric field gradients (20 atoms, 192 k-points, spin-polarised): 43 s on 16 vCPUs (AMD EPYC).", "r²SCAN+U single point (20 atoms, 192 k-points, spin-polarised): 56 s on 16 vCPUs (AMD EPYC).", "Together these used 26 vCPU-minutes."]}}